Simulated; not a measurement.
{"formula": "Ag2CdGeTeSe3", "space_group": "Cm", "property": "Raman spectrum", "method": {"name": "harmonic modes at Γ, from force constants by displacements in r²SCAN+rVV10, and Born charges and Raman tensors by perturbation theory in r²SCAN, with Placzek's formula for a powder's areas at 532 nm and 300 K, off resonance", "program": "The DFT code, with our own scripts for the modes, their symmetries and their areas", "known_error": "In our tests on 40 insulators, half of 110 measured Raman lines were met within 1.4%, and nine in ten within 7%."}, "notes": ["Strongest means of largest area. Widths aren't calculated, and a narrow line may stand taller.", "Only a few kinds of bond are examined in naming a mode's motion, so it may also stretch others.", "Stability away from Γ wasn't calculated.", "The values leave out spin–orbit coupling.", "The remaining notes are on the crystal's structure and ground state.", "r²SCAN+rVV10 puts Cu's and Ag's filled d levels too high, so such a compound's gap is typically 0.6 to 1.1 eV too narrow, and can close."], "caution": "Some of these results are doubtful; see the notes after them.", "values": {"lines_allowed_by_symmetry": 21, "strongest_line_cm-1": null, "strongest_line_percent_of_area": null, "strongest_line_efficiency_1e-9_per_cm_per_sr": null, "total_efficiency_1e-9_per_cm_per_sr": null, "lines": [{"frequency_cm-1": 19, "symmetry": "A″", "area_percent_of_strongest": null, "kinetic_energy_and_motion": "Ag 35%, Cd 29%, Se 22%"}, {"frequency_cm-1": 27, "symmetry": "A′", "area_percent_of_strongest": null, "kinetic_energy_and_motion": "Ag 39%, Cd 26%, Se 17%"}, {"frequency_cm-1": 33, "symmetry": "A″", "area_percent_of_strongest": null, "kinetic_energy_and_motion": "Ag 71%, Se 23%"}, {"frequency_cm-1": 55, "symmetry": "A′", "area_percent_of_strongest": null, "kinetic_energy_and_motion": "Ag 66%"}, {"frequency_cm-1": 57, "symmetry": "A″", "area_percent_of_strongest": null, "kinetic_energy_and_motion": "Ag 66%, Se 22%"}, {"frequency_cm-1": 61, "symmetry": "A′", "area_percent_of_strongest": null, "kinetic_energy_and_motion": "Cd 54%, Se 19%, Ge 16%"}, {"frequency_cm-1": 110, "symmetry": "A′", "area_percent_of_strongest": null, "kinetic_energy_and_motion": "Ag 53%, Te 27%"}, {"frequency_cm-1": 119, "symmetry": "A″", "area_percent_of_strongest": null, "kinetic_energy_and_motion": "Ag 36%, Cd 27%, Te 15%"}, {"frequency_cm-1": 124, "symmetry": "A′", "area_percent_of_strongest": null, "kinetic_energy_and_motion": "Ag 41%, Cd 27%, Se 21%"}, {"frequency_cm-1": 137, "symmetry": "A″", "area_percent_of_strongest": null, "kinetic_energy_and_motion": "Te 51%, Ag 20%, Se 18%"}, {"frequency_cm-1": 141, "symmetry": "A′", "area_percent_of_strongest": null, "kinetic_energy_and_motion": "Te 55%, Cd 19%, Se 18%"}, {"frequency_cm-1": 146, "symmetry": "A″", "area_percent_of_strongest": null, "kinetic_energy_and_motion": "Se 85%"}, {"frequency_cm-1": 162, "symmetry": "A′", "area_percent_of_strongest": null, "kinetic_energy_and_motion": "Se 65%, Ag 25%"}, {"frequency_cm-1": 164, "symmetry": "A″", "area_percent_of_strongest": null, "kinetic_energy_and_motion": "Se 72%, Cd 19%"}, {"frequency_cm-1": 171, "symmetry": "A′", "area_percent_of_strongest": null, "kinetic_energy_and_motion": "Se 80%"}, {"frequency_cm-1": 174, "symmetry": "A′", "area_percent_of_strongest": null, "kinetic_energy_and_motion": "Se 62%, Te 17%"}, {"frequency_cm-1": 183, "symmetry": "A′", "area_percent_of_strongest": null, "kinetic_energy_and_motion": "Se 77%"}, {"frequency_cm-1": 184, "symmetry": "A″", "area_percent_of_strongest": null, "kinetic_energy_and_motion": "Se 71%, Ag 25%"}, {"frequency_cm-1": 235, "symmetry": "A′", "area_percent_of_strongest": null, "kinetic_energy_and_motion": "Ge 62%, Se 28%"}, {"frequency_cm-1": 244, "symmetry": "A″", "area_percent_of_strongest": null, "kinetic_energy_and_motion": "Ge 58%, Se 42%; stretches Ge–Se"}, {"frequency_cm-1": 267, "symmetry": "A′", "area_percent_of_strongest": null, "kinetic_energy_and_motion": "Ge 62%, Se 37%; stretches Ge–Se"}], "optical_modes_by_where_symmetry_allows_them": {"Raman and infrared": "12A′ + 9A″"}, "mean_electronic_permittivity": null}, "structure": {"cell": {"a": 8.529, "b": 8.358, "c": 7.38, "beta": 124.12}, "sites": [["Ag", "4b", 0, 0.2287, 0], ["Cd", "2a", 0.4705, 0, 0.4801], ["Ge", "2a", 0.9653, 0, 0.4816], ["Te", "2a", 0.3313, 0, 0.7476], ["Se", "2a", 0.8499, 0, 0.7087], ["Se", "4b", 0.3644, 0.2721, 0.2451]], "relaxed_in": "r²SCAN+rVV10", "starting_structure": "a calculated one from the Open Quantum Materials Database"}, "ground_state": {"method": "r²SCAN+rVV10", "program": "dft", "energy_above_hull_meV_per_atom": 40, "magnetic_order": "none"}, "notes_on_the_results": {"notes": ["In r²SCAN+rVV10 the crystal has almost no gap, so any laser would be in resonance.", "In r²SCAN+rVV10 the least direct gap is only 0.18 eV, under our limit of 0.3 eV, below which the response to a field may not be converged.", "In r²SCAN+rVV10 the least direct gap is only 0.18 eV, under our limit of 0.7 eV, below which a response of third order depends strongly on the gap, and may not be converged. So the lines' areas, the permittivity and any longitudinal frequency are unsettled, and nothing that rests on them counts as a value.", "Its lines under 50 cm⁻¹ aren't counted among the strongest, in the shares or in the efficiencies. They lie close to the laser's own line, and their areas go nearly as the inverse square of an unsure frequency. As calculated, and in percent of the strongest line above 50 cm⁻¹, those areas are 37 at 19, 11 at 27 and 11 at 33 cm⁻¹.", "By the unsettled areas, the line of largest area above 50 cm⁻¹, at 183 cm⁻¹ and of symmetry A′, has an efficiency of 86184 × 10⁻⁹ per cm and steradian, and 51% of the area of all the transverse lines above 50 cm⁻¹. Together, they have 170237 × 10⁻⁹ per cm and steradian.", "A spectrum might not resolve the strongest and the line at 183.6 cm⁻¹. As one line, they would have an efficiency of 105795 × 10⁻⁹ per cm and steradian, but only vibrations that symmetry makes equal count as one line here.", "In the vibration at 183 cm⁻¹, with the largest move of an atom taken as 0.1 Å, the first-order changes of length include +0.05 to +0.08 Å for Ge–Se (2.37 to 2.39 Å long, and changing most at 2.39), +0.10 Å for Ge–Te (2.59 Å long), −0.08 to −0.02 Å for Ag–Se (2.60 to 2.64 Å long, and changing most at 2.61), −0.08 to +0.07 Å for Cd–Se (2.68 to 2.69 Å long), −0.02 Å for Ag–Te (2.77 Å long) and +0.02 Å for Cd–Te (2.82 Å long).", "For the three strongest lines above 50 cm⁻¹ by the unsettled areas, the sites with at least 15% of the kinetic energy are: Se2 (51%) and Se1 (26%) in the A′ line at 183 cm⁻¹; Se2 (52%), Ag (25%) and Se1 (19%) in the A″ line at 184 cm⁻¹; Se1 (55%) and Te (17%) in the A′ line at 174 cm⁻¹. An element's sites are numbered in the structure's order.", "With a least direct gap of only 0.18 eV in r²SCAN+rVV10, the Raman strengths are rough, and in our test a gap of 1.2 eV gave ZnO the wrong strongest line. They grow fast as a gap narrows, so any error in the gap shows in them, and a laser of 2.33 eV that is near the real gap, or above it, gives other strengths, by resonance.", "The lowest frequency is too near zero to tell whether the crystal would distort, since for such a vibration a real one under 20 cm⁻¹ can't be told from an imaginary one.", "Polar modes are given at their transverse frequencies, with only the Raman area that is scattered within about 15 cm⁻¹ of those. Their longitudinal and oblique waves scatter at other frequencies, up to 276 cm⁻¹, and are left out of the lines, the total and the shares."]}, "run_times": {"this_property": ["r²SCAN+rVV10 finite-difference Γ-point phonons with their ground state (8 atoms, 180 k-points): 3.7 min on 16 vCPUs (AMD EPYC).", "r²SCAN+rVV10 finite-difference Γ-point phonons with their ground state (8 atoms, 800 k-points): 9.0 min on 16 vCPUs (AMD EPYC).", "r²SCAN DFPT permittivity and Born charges with their ground state (8 atoms, 180 k-points, further k-points of its own for the field's response): 2.2 min on 16 vCPUs (AMD EPYC).", "r²SCAN DFPT Raman tensors and χ⁽²⁾ with their ground state (8 atoms, 48 k-points, 384-point k-mesh for the density and further k-points of its own for the field's response): 29 min on 16 vCPUs (AMD EPYC).", "Together these used 12 vCPU-hours."]}}